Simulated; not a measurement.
{"series": "Permittivity and gap: rock-salt MgO with 4 Be for Mg in 16 formula units, with its cations in a quasi-random order, as a (hkl) film at +2% biaxial strain", "what_changes": "the film's plane", "about": "These values are gathered from the members' own records, and the series may have further members that aren't given here. A pair of members is compared in the methods that have both. The methods disagree on it if two put it in opposite orders, each by more than any stated margin, and it's otherwise too close to tell if one is within that margin. Signs are counted likewise. A percentage is null where the mean size is within the margin. Agreement between methods doesn't show that they're right.", "quantities": [{"quantity": "1000 over the static permittivity normal to the film", "methods_and_checks": ["DFT in VASP at 0 K, in small ordered cells, from structures that the learned potential PET-MAD proposed. Each functional has its own relaxations. Of the checks against measurements that bear on such cells, r²SCAN+rVV10 passed 2 and missed 2, as the members' records say. It missed the check of changes with doping and alloying. A doped cell is one arrangement in one shape of cell, either of which can decide the sign of a change. Measured films of about Mg₁₃Be₃O₁₆ have a permittivity of 18 (Lee and others), nearly twice MgO's, which this method misses: r²SCAN+rVV10 gives about 9.6, against MgO's 9.5."], "members": [{"member": "(001)", "note": "As the cell repeats, its added Be atoms form endless rows of sites under 4 Å apart. By formal charges, its ions' shifts give a polarisation in µC/cm² of 53.3 in r²SCAN+rVV10, 52.4 in PBEsol and 51.9 in the LDA.", "r²SCAN+rVV10": 114.7, "PBEsol": 108.2, "LDA": 112.6}, {"member": "(111)", "note": "As the cell repeats, its added Be atoms form endless rows of sites under 4 Å apart. By formal charges, its ions' shifts give a polarisation in µC/cm² of 54.1 in r²SCAN+rVV10, 53.3 in PBEsol and 52.8 in the LDA. Its own record lists a doubt.", "r²SCAN+rVV10": 103.9, "PBEsol": 98.1, "LDA": 104.4}], "agreement": {"margin": 0.8, "all methods": {"on_each_member's_sign": {"agree": 2, "disagree": 0}, "on_each_pair's_order": {"agree": 1, "disagree": 0}}, "PBEsol against r²SCAN+rVV10": {"on_each_member's_sign": {"agree": 2, "disagree": 0}, "on_each_pair's_order": {"agree": 1, "disagree": 0}, "mean_difference": -6.15, "mean_absolute_difference_as_percent_of_the_mean_size": 5.6, "mean_absolute_difference_in_changes_between_members_as_percent_of_their_mean_size": 6.5}, "LDA against r²SCAN+rVV10": {"on_each_member's_sign": {"agree": 2, "disagree": 0}, "on_each_pair's_order": {"agree": 1, "disagree": 0}, "mean_difference": -0.8, "mean_absolute_difference_as_percent_of_the_mean_size": 1.2, "mean_absolute_difference_in_changes_between_members_as_percent_of_their_mean_size": 24.1}}}, {"quantity": "1000 over the mean static permittivity", "methods_and_checks": ["DFT in VASP at 0 K, in small ordered cells, from structures that the learned potential PET-MAD proposed. Each functional has its own relaxations. Of the checks against measurements that bear on such cells, r²SCAN+rVV10 passed 2 and missed 2, as the members' records say. It missed the check of changes with doping and alloying. A doped cell is one arrangement in one shape of cell, either of which can decide the sign of a change. Measured films of about Mg₁₃Be₃O₁₆ have a permittivity of 18 (Lee and others), nearly twice MgO's, which this method misses: r²SCAN+rVV10 gives about 9.6, against MgO's 9.5."], "members": [{"member": "(001)", "note": "As the cell repeats, its added Be atoms form endless rows of sites under 4 Å apart. By formal charges, its ions' shifts give a polarisation in µC/cm² of 53.3 in r²SCAN+rVV10, 52.4 in PBEsol and 51.9 in the LDA.", "r²SCAN+rVV10": 98.5, "PBEsol": 92.7, "LDA": 97.7}, {"member": "(111)", "note": "As the cell repeats, its added Be atoms form endless rows of sites under 4 Å apart. By formal charges, its ions' shifts give a polarisation in µC/cm² of 54.1 in r²SCAN+rVV10, 53.3 in PBEsol and 52.8 in the LDA. Its own record lists a doubt.", "r²SCAN+rVV10": 98.5, "PBEsol": 92.7, "LDA": 98.1}], "agreement": {"margin": 0.8, "all methods": {"on_each_member's_sign": {"agree": 2, "disagree": 0}, "on_each_pair's_order": {"agree": 0, "disagree": 0, "too_close_to_tell": 1}}, "PBEsol against r²SCAN+rVV10": {"on_each_member's_sign": {"agree": 2, "disagree": 0}, "on_each_pair's_order": {"agree": 0, "disagree": 0, "too_close_to_tell": 1}, "mean_difference": -5.8, "mean_absolute_difference_as_percent_of_the_mean_size": 5.9, "mean_absolute_difference_in_changes_between_members_as_percent_of_their_mean_size": null}, "LDA against r²SCAN+rVV10": {"on_each_member's_sign": {"agree": 2, "disagree": 0}, "on_each_pair's_order": {"agree": 0, "disagree": 0, "too_close_to_tell": 1}, "mean_difference": -0.6, "mean_absolute_difference_as_percent_of_the_mean_size": 0.6, "mean_absolute_difference_in_changes_between_members_as_percent_of_their_mean_size": null}}}, {"quantity": "the permittivity between fields of ±1 MV/cm normal to the film", "methods_and_checks": ["DFT in VASP at 0 K, in small ordered cells, from structures that the learned potential PET-MAD proposed. Each functional has its own relaxations. For such cells it has no check against measurements. A doped cell is one arrangement in one shape of cell, either of which can decide the sign of a change."], "members": [{"member": "(001)", "note": "As the cell repeats, its added Be atoms form endless rows of sites under 4 Å apart.", "r²SCAN+rVV10": 8.73, "PBEsol": 9.24, "LDA": 8.88}, {"member": "(111)", "note": "As the cell repeats, its added Be atoms form endless rows of sites under 4 Å apart. Its own record lists a doubt.", "r²SCAN+rVV10": 9.63, "PBEsol": 10.2, "LDA": 9.58}], "agreement": {"margin": 0.3, "all methods": {"on_each_member's_sign": {"agree": 2, "disagree": 0}, "on_each_pair's_order": {"agree": 1, "disagree": 0}}, "PBEsol against r²SCAN+rVV10": {"on_each_member's_sign": {"agree": 2, "disagree": 0}, "on_each_pair's_order": {"agree": 1, "disagree": 0}, "mean_difference": 0.54, "mean_absolute_difference_as_percent_of_the_mean_size": 5.9, "mean_absolute_difference_in_changes_between_members_as_percent_of_their_mean_size": 6.7}, "LDA against r²SCAN+rVV10": {"on_each_member's_sign": {"agree": 2, "disagree": 0}, "on_each_pair's_order": {"agree": 1, "disagree": 0}, "mean_difference": 0.05, "mean_absolute_difference_as_percent_of_the_mean_size": 1.1, "mean_absolute_difference_in_changes_between_members_as_percent_of_their_mean_size": 22.2}}}, {"quantity": "the gap, in eV", "methods_and_checks": ["DFT in VASP at 0 K, in small ordered cells, from structures that the learned potential PET-MAD proposed. Each functional has its own relaxations, but for the hybrids and any G₀W₀, which are on the r²SCAN+rVV10 structures. Of the checks against measurements that bear on such cells, HSE06 passed 1 and missed none, as the members' records say. A doped cell is one arrangement in one shape of cell, either of which can decide the sign of a change."], "members": [{"member": "(001)", "note": "As the cell repeats, its added Be atoms form endless rows of sites under 4 Å apart.", "r²SCAN+rVV10": 5.34, "PBEsol": 4.35, "LDA": 4.69, "HSE06": 6.31, "dielectric-dependent hybrid": 7.71}, {"member": "(111)", "note": "As the cell repeats, its added Be atoms form endless rows of sites under 4 Å apart. Its own record lists a doubt.", "r²SCAN+rVV10": 5.21, "PBEsol": 4.22, "LDA": 4.56, "HSE06": 6.18, "dielectric-dependent hybrid": 7.57}], "agreement": {"margin": 0.02, "all methods": {"on_each_member's_sign": {"agree": 2, "disagree": 0}, "on_each_pair's_order": {"agree": 1, "disagree": 0}}, "PBEsol against r²SCAN+rVV10": {"on_each_member's_sign": {"agree": 2, "disagree": 0}, "on_each_pair's_order": {"agree": 1, "disagree": 0}, "mean_difference": -0.99, "mean_absolute_difference_as_percent_of_the_mean_size": 18.8, "mean_absolute_difference_in_changes_between_members_as_percent_of_their_mean_size": 0.0}, "LDA against r²SCAN+rVV10": {"on_each_member's_sign": {"agree": 2, "disagree": 0}, "on_each_pair's_order": {"agree": 1, "disagree": 0}, "mean_difference": -0.65, "mean_absolute_difference_as_percent_of_the_mean_size": 12.3, "mean_absolute_difference_in_changes_between_members_as_percent_of_their_mean_size": 0.0}, "HSE06 against r²SCAN+rVV10": {"on_each_member's_sign": {"agree": 2, "disagree": 0}, "on_each_pair's_order": {"agree": 1, "disagree": 0}, "mean_difference": 0.97, "mean_absolute_difference_as_percent_of_the_mean_size": 18.4, "mean_absolute_difference_in_changes_between_members_as_percent_of_their_mean_size": 0.0}, "dielectric-dependent hybrid against r²SCAN+rVV10": {"on_each_member's_sign": {"agree": 2, "disagree": 0}, "on_each_pair's_order": {"agree": 1, "disagree": 0}, "mean_difference": 2.37, "mean_absolute_difference_as_percent_of_the_mean_size": 44.8, "mean_absolute_difference_in_changes_between_members_as_percent_of_their_mean_size": 7.7}}}]}